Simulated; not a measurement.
{"formula": "DyFe4Ge2", "space_group": "P4_2/mnm", "property": "magnetic moments under pressure", "method": {"name": "r²SCAN, from cells of slightly less and more volume with the shape and atoms relaxed, at 0 K", "program": "our DFT code", "known_error": "In our tests of r²SCAN on three strongly magnetic metals, the net moment's fall with pressure was within 12% of the measured one in two of them, but three times too small in YFe₂, and in 29 crystals whose d ln m/d ln V was 1 or more, another meta-GGA found no magnetic order in half, and typically differed by a factor of two in the rest; none of those tests used our PAW files with 4f in the core."}, "notes": ["The remaining notes are on the crystal's structure and ground state.", "Dy is calculated as trivalent, with its 4f electrons held in the core, so their moment and levels are left out. Its PAW file is pslibrary's, regenerated with an added f projector that was set by agreement with VASP.", "r²SCAN puts the magnetic metals Cr, Fe and Co too low in energy beside many of their compounds, so one that has been made can seem unstable, most of all where that element is among its competing phases.", "r²SCAN can give a metal moments that are too large, or that the real one lacks, and can choose the wrong order."], "caution": "The crystal's structure or ground state is in some doubt; see the notes after the results.", "values": {"log_moment_slope_with_log_volume": 0.7, "hydrostatic_bulk_modulus_GPa": 123}, "structure": {"cell": {"a": 7.714, "c": 3.558}, "sites": [["Dy", "2a", 0, 0, 0], ["Fe", "8i", 0.1518, 0.5776, 0], ["Ge", "4f", 0.283, 0.283, 0]], "relaxed_in": "r²SCAN", "starting_structure": "a calculated one from the Materials Project"}, "ground_state": {"method": "r²SCAN", "program": "our DFT code", "energy_above_hull_meV_per_atom": 67, "magnetic_order_without_4f_moments": "ferromagnetic"}, "notes_on_the_results": {"notes": ["With 2% less and more volume (steps of 0.02 in ln V), and the shape and atoms relaxed, in the same magnetic order, the pressure changes by +2.57 and −2.35 GPa, which is a bulk modulus of 123 GPa. Each 1% of volume changes a by 0.49% and c by 0.03%.", "The integral of the spin density's size, which is 1.71 μB per atom, changes by −1.38% when squeezed and by +1.40% when stretched, so d ln m/d ln V is 0.70. The net moment changes by −0.141 and +0.148 μB per formula unit.", "The remaining notes are on the crystal's structure and ground state.", "Another structure of this formula, one built by analogy with a form of ErFe₄Ge₂, in space group Pnnm, lies 28 meV per atom below the crystal."]}, "run_times": {"this_property": ["Our DFT code, r²SCAN relaxation in a fixed cell, 7 runs (14 atoms, 448 k-points, spin-polarised): from 27 s (1 step) to 58 s (4 steps) on 16 vCPUs (AMD EPYC), summing to 4.6 min."]}}